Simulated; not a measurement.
{"formula": "MnPt9Ge2", "space_group": "P4/mmm", "property": "electric field gradients and quadrupole couplings", "method": {"name": "r²SCAN", "program": "dft", "known_error": "These runs use the DFT code's usual PAW data, as the ground state did."}, "notes": ["The gradients are for atoms at rest. Vzz is the tensor's principal value of largest size. A coupling is the size of eQVzz/h, for the isotope's tabulated quadrupole moment Q (Stone, IAEA, INDC(NDS)-0833, 2021). A site's number counts its element's sites in the structure's order.", "Spin–orbit coupling is left out, which can move the gradients at and beside Pt. In our tests it moved some heavy elements' by next to nothing, and Bi's in Bi₂Se₃ by over half.", "The gradients are those of the magnetic state, whose order, uneven filling of the orbitals or slight distortion can give a site a gradient or an asymmetry that the structure's symmetry forbids. Where it makes a site's atoms differ, the largest is given. An NQR line leaves out the hyperfine field of that order, which would split it.", "The remaining notes are on the crystal's structure and ground state.", "r²SCAN can give a metal moments that are too large, or that the real one lacks, and can choose the wrong order."], "caution": "Some of these results are doubtful; see the notes after them.", "structure": {"cell": {"a": 3.917, "c": 11.832}, "sites": [["Mn", "1a", 0, 0, 0], ["Pt", "1c", 0.5, 0.5, 0], ["Pt", "2e", 0, 0.5, 0.5], ["Pt", "2h", 0.5, 0.5, 0.3352], ["Pt", "4i", 0, 0.5, 0.1662], ["Ge", "2g", 0, 0, 0.3253]], "relaxed_in": "r²SCAN", "starting_structure": "a calculated one from the Alexandria database"}, "values": {"sites": {"Mn": {"Vzz_1e21_V_per_m2": 0.49, "asymmetry": 0.19, "isotope": "55Mn", "quadrupole_coupling_size_MHz": 3.89, "highest_NQR_line_MHz": 1.16}, "Pt1": {"Vzz_1e21_V_per_m2": -0.85, "asymmetry": 0.29, "Vzz_axis": "along c"}, "Pt2": {"Vzz_1e21_V_per_m2": -17.5, "asymmetry": 0.05, "Vzz_axis": "at right angles to c"}, "Pt3": {"Vzz_1e21_V_per_m2": -19.4, "asymmetry": 0.0, "Vzz_axis": "along c"}, "Pt4": {"Vzz_1e21_V_per_m2": -10.7, "asymmetry": 0.11, "Vzz_axis": "at right angles to c"}, "Ge": {"Vzz_1e21_V_per_m2": 0.09, "asymmetry": 0.35, "isotope": "73Ge", "quadrupole_coupling_size_MHz": 0.446, "highest_NQR_line_MHz": 0.074}}}, "ground_state": {"method": "r²SCAN", "program": "dft", "energy_above_hull_meV_per_atom": 65, "magnetic_order": "antiferromagnetic"}, "notes_on_the_results": {"notes": ["At Pt1, a coarser mesh of k-points changes the gradient by 7%.", "By Löwdin's projections in the DFT code, Pt2's d orbitals hold 8.99 electrons, and dxy + dx²−y² − (dxz + dyz)/2 − dz² is +0.06, with z along the axis of Vzz; Pt3's d orbitals hold 8.99 electrons, and dxy + dx²−y² − (dxz + dyz)/2 − dz² is +0.03, with z along the axis of Vzz; Pt4's d orbitals hold 9.00 electrons, and dxy + dx²−y² − (dxz + dyz)/2 − dz² is +0.06, with z along the axis of Vzz. These counts move charge from anions to cations, so they compare only between sites with like neighbours, and to about 0.03 electron. A positive imbalance makes Vzz more positive, but uneven p orbitals, which aren't counted, often outweigh it.", "The gradient at Pt1, Pt2, Pt3 and Pt4 is what is left of large parts that cancel.", "At Mn and Ge, a coarser mesh of k-points may change the gradient by up to a quarter, or by 0.04 × 10²¹ V/m² where it is small.", "We haven't compared a gradient at Pt1, Pt2, Pt3 and Pt4 with measurement, so the known error doesn't cover it."]}, "run_times": {"this_property": ["r²SCAN single point with electric field gradients (24 atoms, 528 k-points, spin-polarised): 3.7 min on 16 vCPUs (Intel Xeon).", "r²SCAN single point with electric field gradients on a coarser k-mesh as a check (24 atoms, 270 k-points, spin-polarised): 2.3 min on 16 vCPUs (Intel Xeon).", "r²SCAN single point (24 atoms, 300 k-points, spin-polarised): 93 s on 16 vCPUs (AMD EPYC).", "Together these used 2.0 vCPU-hours."]}}